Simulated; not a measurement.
{"formula": "Cu2MnSe4", "space_group": "Imma", "property": "band gap", "method": {"name": "HSE06, without phonons or spin–orbit coupling", "program": "dft", "known_error": "In our tests HSE06 left no gap in two magnets that are measured to have one of about 1 eV or more."}, "notes": ["The calculation keeps the crystal's symmetry, so it could miss a gap that needs orbitals or charges to order, or atoms to pair.", "The remaining notes are on the crystal's structure and ground state.", "Without a U, r²SCAN can turn an insulating sulfide or selenide with moments into a metal, as r²SCAN did GaV₄S₈ in our tests, though most such metals had no gap in HSE06 either.", "r²SCAN can give a metal moments that are too large, or that the real one lacks, and can choose the wrong order."], "values": {"band_gap_eV": 0.0}, "structure": {"cell": {"a": 7.075, "b": 7.156, "c": 10.93}, "sites": [["Cu", "4a", 0, 0, 0], ["Cu", "4e", 0, 0.25, 0.6069], ["Mn", "4c", 0.25, 0.25, 0.25], ["Se", "8h", 0, 0.0086, 0.2541], ["Se", "8i", 0.2287, 0.25, 0.0189]], "relaxed_in": "r²SCAN", "starting_structure": "a calculated one from the Alexandria database"}, "ground_state": {"method": "r²SCAN", "program": "dft", "energy_above_hull_meV_per_atom": 50, "band_gap_eV": 0.0, "magnetic_order": "ferromagnetic"}, "notes_on_the_results": {"notes": ["Neither spin has a gap at the Fermi level in HSE06."]}, "run_times": {"this_property": ["HSE06 single point with band energies (14 atoms, 4×4×4 k-mesh, bands at 3 k-points, spin-polarised): 7.1 min on 16 vCPUs (AMD EPYC).", "HSE06 single point with band energies (14 atoms, 4×4×4 k-mesh, bands at 3 k-points, spin-polarised): 5.7 min on 32 vCPUs (AMD EPYC).", "PBEsol+U single point, 2 runs (14 atoms, 2×2×2 k-mesh, spin-polarised): 9 s each on 4 vCPUs (Intel Xeon 6975P-C).", "PBEsol+U search for the lowest filling of the orbitals (14 atoms, 2×2×2 k-mesh, spin-polarised, light settings): 8 s on 4 vCPUs (Intel Xeon 6975P-C).", "Together these used 5.0 vCPU-hours."]}}